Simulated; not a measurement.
{"formula": "CaBi3O4Br3", "space_group": "I4mm", "property": "orbital make-up of the electronic states", "method": {"name": "r²SCAN+rVV10, with Löwdin's projections of the states", "program": "our DFT code", "known_error": "In our tests on 61 crystals, our DFT code and VASP agreed within 0.05 eV on a centre and 1 point on a share nine times in ten, but another choice of orbitals often changes a share by 10 to 60% of itself, and typically moves a centre by 0.1 eV, or by 0.3 for an early metal's d and 0.7 for a metal's p."}, "notes": ["Our DFT code projects the states on free atoms' orbitals, made orthogonal by Löwdin's method, and our own script averages over energy, so counts and shares are approximate.", "A shell's centre is the mean energy of the middle 80% of its filled states, over all its element's atoms, and its marks are the means around their 10% and 90% points. Its count includes its share of the bonds, so a formally empty shell has one too.", "What a shell has below the lowest energy that is counted, as in the 2s bands of N, O and F, is left out, so its count can be short.", "Energies are from the valence-band top, and states are counted down to −12 eV, or −17 for Bi 6s. A shell may have gaps between its marks, so its centre is a mean and needn't be a level. Weight in a distant band can pull a mark far out, and the centre too.", "The shares of the highest filled and the lowest empty state are means over any states that are degenerate with them. Those within 0.3 eV can differ, since a flatter band nearby can outweigh that state.", "The rest of the states lies in shells that aren't named, such as most elements' outer s, or in no orbital, as between the atoms. Most metals' empty p shells aren't projected on, so their neighbours' counts and shares take in part of that weight.", "The empty d shell of Ca is projected on for the shares, and not for the counts.", "The d shell of Ca is wide enough to take in part of the neighbours' states, so its weight in the filled states can be too high.", "These states are calculated without spin–orbit coupling, which would split Bi 6p and Br 4p.", "The remaining notes are on the crystal's structure and ground state.", "The gap in r²SCAN+rVV10 is typically 20 to 30% too narrow, by our tests.", "With spin–orbit coupling a gap in r²SCAN+rVV10 is usually too narrow, so it needn't be nearer the real one than the gap without."], "values": {"filled_shells": {"Bi 6s": {"electrons_per_atom": 1.8, "centre_eV": -9.15, "lower_mark_eV": -11.2, "upper_mark_eV": -2.0}, "Bi 6p": {"electrons_per_atom": 1.5, "centre_eV": -4.09, "lower_mark_eV": -6.0, "upper_mark_eV": -1.6}, "O 2p": {"electrons_per_atom": 5.0, "centre_eV": -2.89, "lower_mark_eV": -6.4, "upper_mark_eV": -0.6}, "Br 4p": {"electrons_per_atom": 5.5, "centre_eV": -2.08, "lower_mark_eV": -4.0, "upper_mark_eV": -0.6}}, "shares_within_0.3_eV_of_the_valence_band_top_percent": {"O 2p": 63, "Br 4p": 19, "Bi 6p": 7, "Bi 6s": 6, "Ca 3d": 2, "the rest": 2}, "shares_within_0.3_eV_of_the_conduction_band_bottom_percent": {"Bi 6p": 73, "Br 4p": 3, "Bi 6s": 3, "O 2p": 3, "the rest": 17}, "shares_of_the_highest_filled_state_percent": {"O 2p": 94, "Ca 3d": 5}, "shares_of_the_lowest_empty_state_percent": {"Bi 6p": 77, "Bi 6s": 3, "Br 4p": 2, "the rest": 18}}, "structure": {"cell": {"a": 3.922, "c": 28.504}, "sites": [["Ca", "2a", 0, 0, 0], ["Bi", "2a", 0, 0, 0.2719], ["Bi", "2a", 0, 0, 0.4202], ["Bi", "2a", 0, 0, 0.6844], ["O", "4b", 0, 0.5, 0.2307], ["O", "4b", 0, 0.5, 0.4546], ["Br", "2a", 0, 0, 0.136], ["Br", "2a", 0, 0, 0.5528], ["Br", "2a", 0, 0, 0.8323]], "relaxed_in": "r²SCAN+rVV10", "starting_structure": "a calculated one, made by putting other elements into a structure from the Materials Project or the Crystallography Open Database and relaxing it with the learned potential PET-OMat"}, "ground_state": {"method": "r²SCAN+rVV10", "program": "our DFT code", "energy_above_hull_meV_per_atom": 25, "magnetic_order": "none"}, "run_times": {"this_property": ["Our DFT code, r²SCAN+rVV10 single point with density of states, 2 runs (11 atoms, 7×7×7 k-mesh, 14×14×14 k-mesh for the density of states): 27 to 65 s each on 16 vCPUs.", "Of these, the runs added for the analysis of the shells (methods run: r²SCAN+rVV10) used 17 vCPU-minutes.", "Of these, the runs added for the analysis of the band edges (methods run: r²SCAN+rVV10) used 7.2 vCPU-minutes.", "A calculation may also rest on runs that weren't added for it."]}}